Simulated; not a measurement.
{"formula": "Tm2Pt", "space_group": "Pnma", "property": "vacancy", "of": {"defect": "Tm vacancy", "site": ["Tm", "4c", 0.0095, 0.25, 0.1671], "charge": 0}, "method": {"name": "r²SCAN supercell, relaxed in a fixed cell", "program": "our DFT code", "known_error": "In 25 pure metals the vacancy's energy was 0.3 eV from the measured one on average and up to 1.1 eV off; no alloy or metallic compound was checked, and of magnetic compounds only two oxides, whose O vacancies were 0.3 and 0.9 eV too high."}, "notes": ["It is in a supercell of 48 atoms that repeats every 11.1 Å.", "The 4f electrons of Tm are held in the core, so their moments are left out, and their number can't change beside a vacancy.", "In the compound the chemical potential of Tm is at most its element's, and wherever it is lower, the vacancy costs less by as much.", "An element's sites are numbered in the order in which the structure lists them.", "The values leave out spin–orbit coupling.", "The remaining notes are on the crystal's structure and ground state.", "Tm is calculated as trivalent, with its 4f electrons held in the core, so their moment and levels are left out. Its PAW file is pslibrary's, regenerated with an added f projector that was set by agreement with VASP.", "The ground state's values with spin–orbit coupling are our DFT code's without it, plus the changes that VASP finds in r²SCAN, since our DFT code can't add it with our PAW files that hold 4f electrons in the core."], "values": {"formation_energy_with_its_atom_put_in_its_element_eV": 2.02, "the_same_with_no_atom_moved_eV": 2.91, "element_as": "hcp Tm (space group P6_3/mmc, with weak ferromagnetic 5d moments in r²SCAN; another order or stacking of that metal may lie slightly lower)", "change_of_net_moment_without_4f_moments_muB": 0.0}, "structure": {"cell": {"a": 6.999, "b": 4.696, "c": 8.61}, "sites": [["Tm", "4c", 0.0095, 0.25, 0.1671], ["Tm", "4c", 0.1437, 0.25, 0.5804], ["Pt", "4c", 0.2411, 0.25, 0.9067]], "relaxed_in": "r²SCAN", "starting_structure": "a calculated one from the Materials Project"}, "ground_state": {"method": "r²SCAN", "program": "our DFT code", "energy_above_hull_meV_per_atom": 0, "magnetic_order_without_4f_moments": "none"}, "notes_on_the_results": {"notes": ["Of the sites that DFT relaxed, the cheapest is Tm1.", "Relaxing moves the nearest atoms: 3 Pt by between 0.25 Å inwards and 0.29 Å outwards. The only distance that shortens by 0.4 Å or more, to under 3.6 Å, is Pt–Tm, from 4.18 to 3.05 Å. One further Tm atom moves by 0.9 Å.", "A learned potential (PET-OMat) gave DFT its first guesses, and found no other low minimum by pushing the atoms around this vacancy. From the undistorted crystal, DFT reached the same energy. Also relaxed: Tm2, 0.28 eV higher (its largest move is Tm's 0.60 Å). That comparison is only on the relaxation's coarser k-points.", "The remaining notes are on the crystal's structure and ground state.", "In r²SCAN the crystal came out without moments, but a metal with much Tm can have a lower state with weak 5d moments, as the element has. The crystal's height above the hull, if any, would then be slightly too high."]}, "run_times": {"this_property": ["The learned potential PET-OMat, relaxations of a supercell with a vacancy (47 atoms, 2 defect positions): 48 s on 16 vCPUs (AMD EPYC).", "Our DFT code, r²SCAN relaxation in a fixed cell, 5 runs (16 k-points): from 52 s (48 atoms, 5 steps) to 2.1 min (47 atoms, 7 steps) on 16 vCPUs (AMD EPYC), summing to 6.2 min.", "Our DFT code, r²SCAN single point, 12 runs: from 19 s (12 atoms, 588 k-points) to 3.7 min (47 atoms, 147 k-points) on 16 vCPUs (AMD EPYC), summing to 21 min.", "Our DFT code, r²SCAN single point (12 atoms, 64 k-points): 11 s on 4 vCPUs (AMD EPYC).", "Together these used 7.4 vCPU-hours.", "Its runs, timed or not, include those on the perfect crystal, but not any shared ones behind its element's energy."]}}